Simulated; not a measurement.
{"series": "A molecule breaks one of a surface atom's bonds (the etchant: H₂O; the proton's relay: none; the surface: Si(111), with one F on each top Si atom; the site: 1; the atom's end groups at first: F; the kind of bond: one to the solid; the earlier steps' gas: F₂)", "what_changes": "the number of earlier steps on that atom", "about": "These values are gathered from the members' own records, and the series may have further members that aren't given here. A pair of members is compared in the methods that have both. The methods disagree on it if two put it in opposite orders, each by more than any stated margin, and it's otherwise too close to tell if one is within that margin. Signs are counted likewise. A percentage is null where the mean size is within the margin. Agreement between methods doesn't show that they're right.", "quantities": [{"quantity": "the barrier from the lowest earlier minimum on the surface to the saddle, in eV", "methods_and_checks": [{"for": ["0, (*Si)₃SiF, bond to *Si (a back bond)", "1, (*Si)₂SiF₂, bond to *Si (a back bond)"], "about": "Plane-wave PAW DFT on slabs in VASP 6.6.1, with no zero-point terms. A learned potential proposed the structures, r²SCAN+rVV10 converged them, and any other method is a single point on those. Where 17 saddles from the same search were set against experiments, mostly for small molecules on silicon and metals, r²SCAN+rVV10's energy from the gas was off by 0.38 eV on average (70% of their mean size), and too low in 16. Against seven measured activation energies of eliminations from silanes, halodisilanes and germanes in the gas, r²SCAN+rVV10 with zero-point terms was off by 0.18 eV on average (8%), and missed our mark on the changes between like reactions (0.28 eV off, or about 100% of their mean size). On those molecules ωB97M-V (7%) and CCSD(T) (5%) met our marks. The highest step of one atom's removal didn't predict the measured activation energies of eight whole etches of Si and SiO₂, and missed our mark. Three of those, all by halogens or their atoms, had a stage for which no path to a stable product was found, and the other five were off by 0.8 eV on average (about 80%). These checks, and any counts of repeated searches, are from calculations in our DFT code, another code. The quickest 26 of 28 steps that were searched afresh in both codes had the same sort of outcome, though in one a search found only a part of the path. Their r²SCAN+rVV10 barriers and other energies differed by a mean 0.018 eV (under 2%), and by at most 0.05 eV but for two reaction energies (0.13 and 0.28 eV), whose searches probably found different products. The other 2 weren't compared. RPBE has no dispersion term, so can put a state that dispersion binds, as it does a large adsorbed molecule, far too high. The methods' agreement is therefore also counted without it. A value “on a cluster” is a hybrid's on the slab, corrected to the named method on a cluster that is cut from it, and so isn't independent of that hybrid's."}, {"for": ["2, (*Si)SiF₃, bond to *Si (a back bond)"], "about": "Plane-wave PAW DFT on slabs in VASP 6.6.1, with no zero-point terms. A learned potential proposed the structures, r²SCAN+rVV10 converged them, and any other method is a single point on those. Where 17 saddles from the same search were set against experiments, mostly for small molecules on silicon and metals, r²SCAN+rVV10's energy from the gas was off by 0.38 eV on average (70% of their mean size), and too low in 16. Against seven measured activation energies of eliminations from silanes, halodisilanes and germanes in the gas, r²SCAN+rVV10 with zero-point terms was off by 0.18 eV on average (8%), and missed our mark on the changes between like reactions (0.28 eV off, or about 100% of their mean size). On those molecules ωB97M-V (7%) and CCSD(T) (5%) met our marks. The highest step of one atom's removal didn't predict the measured activation energies of eight whole etches of Si and SiO₂, and missed our mark. Three of those, all by halogens or their atoms, had a stage for which no path to a stable product was found, and the other five were off by 0.8 eV on average (about 80%). These checks, and any counts of repeated searches, are from calculations in our DFT code, another code. The quickest 26 of 28 steps that were searched afresh in both codes had the same sort of outcome, though in one a search found only a part of the path. Their r²SCAN+rVV10 barriers and other energies differed by a mean 0.018 eV (under 2%), and by at most 0.05 eV but for two reaction energies (0.13 and 0.28 eV), whose searches probably found different products. The other 2 weren't compared. RPBE has no dispersion term, so can put a state that dispersion binds, as it does a large adsorbed molecule, far too high. The methods' agreement is therefore also counted without it."}], "members": [{"member": "0, (*Si)₃SiF, bond to *Si (a back bond)", "note": "Its own record lists a doubt.", "r²SCAN+rVV10": 1.42, "CCSD(T) on a cluster": 1.69, "HSE06-D3(BJ)": 1.52, "rev-vdW-DF2": 1.41, "RPBE": 1.53, "ωB97M-V on a cluster": 1.59}, {"member": "1, (*Si)₂SiF₂, bond to *Si (a back bond)", "note": "Only a later part of the step has a saddle. In the surface before the step F74 lies 1.7 Å under Si46, where it may not get directly from the gas."}, {"member": "2, (*Si)SiF₃, bond to *Si (a back bond)", "note": "Its own record lists a doubt. In the surface before the step F74 lies 2.4 Å under Si46, where it may not get directly from the gas. Earlier steps left its group in a pit, and the value includes the relief of any strain there.", "r²SCAN+rVV10": 0.58, "HSE06-D3(BJ)": 0.5, "rev-vdW-DF2": 0.5}]}, {"quantity": "the largest rise on the whole way from the reactants to the products, any desorption included, in eV", "methods_and_checks": [{"for": ["0, (*Si)₃SiF, bond to *Si (a back bond)", "1, (*Si)₂SiF₂, bond to *Si (a back bond)"], "about": "Plane-wave PAW DFT on slabs in VASP 6.6.1, with no zero-point terms. A learned potential proposed the structures, r²SCAN+rVV10 converged them, and any other method is a single point on those. Where 17 saddles from the same search were set against experiments, mostly for small molecules on silicon and metals, r²SCAN+rVV10's energy from the gas was off by 0.38 eV on average (70% of their mean size), and too low in 16. Against seven measured activation energies of eliminations from silanes, halodisilanes and germanes in the gas, r²SCAN+rVV10 with zero-point terms was off by 0.18 eV on average (8%), and missed our mark on the changes between like reactions (0.28 eV off, or about 100% of their mean size). On those molecules ωB97M-V (7%) and CCSD(T) (5%) met our marks. The highest step of one atom's removal didn't predict the measured activation energies of eight whole etches of Si and SiO₂, and missed our mark. Three of those, all by halogens or their atoms, had a stage for which no path to a stable product was found, and the other five were off by 0.8 eV on average (about 80%). These checks, and any counts of repeated searches, are from calculations in our DFT code, another code. The quickest 26 of 28 steps that were searched afresh in both codes had the same sort of outcome, though in one a search found only a part of the path. Their r²SCAN+rVV10 barriers and other energies differed by a mean 0.018 eV (under 2%), and by at most 0.05 eV but for two reaction energies (0.13 and 0.28 eV), whose searches probably found different products. The other 2 weren't compared. RPBE has no dispersion term, so can put a state that dispersion binds, as it does a large adsorbed molecule, far too high. The methods' agreement is therefore also counted without it. A value “on a cluster” is a hybrid's on the slab, corrected to the named method on a cluster that is cut from it, and so isn't independent of that hybrid's."}, {"for": ["2, (*Si)SiF₃, bond to *Si (a back bond)"], "about": "Plane-wave PAW DFT on slabs in VASP 6.6.1, with no zero-point terms. A learned potential proposed the structures, r²SCAN+rVV10 converged them, and any other method is a single point on those. Where 17 saddles from the same search were set against experiments, mostly for small molecules on silicon and metals, r²SCAN+rVV10's energy from the gas was off by 0.38 eV on average (70% of their mean size), and too low in 16. Against seven measured activation energies of eliminations from silanes, halodisilanes and germanes in the gas, r²SCAN+rVV10 with zero-point terms was off by 0.18 eV on average (8%), and missed our mark on the changes between like reactions (0.28 eV off, or about 100% of their mean size). On those molecules ωB97M-V (7%) and CCSD(T) (5%) met our marks. The highest step of one atom's removal didn't predict the measured activation energies of eight whole etches of Si and SiO₂, and missed our mark. Three of those, all by halogens or their atoms, had a stage for which no path to a stable product was found, and the other five were off by 0.8 eV on average (about 80%). These checks, and any counts of repeated searches, are from calculations in our DFT code, another code. The quickest 26 of 28 steps that were searched afresh in both codes had the same sort of outcome, though in one a search found only a part of the path. Their r²SCAN+rVV10 barriers and other energies differed by a mean 0.018 eV (under 2%), and by at most 0.05 eV but for two reaction energies (0.13 and 0.28 eV), whose searches probably found different products. The other 2 weren't compared. RPBE has no dispersion term, so can put a state that dispersion binds, as it does a large adsorbed molecule, far too high. The methods' agreement is therefore also counted without it."}], "members": [{"member": "0, (*Si)₃SiF, bond to *Si (a back bond)", "note": "Its own record lists a doubt.", "r²SCAN+rVV10": 1.42, "CCSD(T) on a cluster": 1.69, "HSE06-D3(BJ)": 1.52, "rev-vdW-DF2": 1.41, "RPBE": 1.8, "ωB97M-V on a cluster": 1.59}, {"member": "1, (*Si)₂SiF₂, bond to *Si (a back bond)", "note": "Only a later part of the step has a saddle. In the surface before the step F74 lies 1.7 Å under Si46, where it may not get directly from the gas."}, {"member": "2, (*Si)SiF₃, bond to *Si (a back bond)", "note": "Its own record lists a doubt. In the surface before the step F74 lies 2.4 Å under Si46, where it may not get directly from the gas. Earlier steps left its group in a pit, and the value includes the relief of any strain there.", "r²SCAN+rVV10": 0.58, "HSE06-D3(BJ)": 0.5, "rev-vdW-DF2": 0.56, "RPBE": 0.73}], "agreement": {"margin": 0.03, "all methods but CCSD(T) on a cluster and RPBE and ωB97M-V on a cluster": {"on_each_member's_sign": {"agree": 2, "disagree": 0}, "on_each_pair's_order": {"agree": 1, "disagree": 0}}, "all methods": {"on_each_member's_sign": {"agree": 2, "disagree": 0}, "on_each_pair's_order": {"agree": 1, "disagree": 0}}, "HSE06-D3(BJ) against r²SCAN+rVV10": {"on_each_member's_sign": {"agree": 2, "disagree": 0}, "on_each_pair's_order": {"agree": 1, "disagree": 0}, "mean_difference": 0.01, "mean_absolute_difference_as_percent_of_the_mean_size": 9.0, "mean_absolute_difference_in_changes_between_members_as_percent_of_their_mean_size": 21.4}, "rev-vdW-DF2 against r²SCAN+rVV10": {"on_each_member's_sign": {"agree": 2, "disagree": 0}, "on_each_pair's_order": {"agree": 1, "disagree": 0}, "mean_difference": -0.015, "mean_absolute_difference_as_percent_of_the_mean_size": 1.5, "mean_absolute_difference_in_changes_between_members_as_percent_of_their_mean_size": 1.2}, "RPBE against r²SCAN+rVV10": {"on_each_member's_sign": {"agree": 2, "disagree": 0}, "on_each_pair's_order": {"agree": 1, "disagree": 0}, "mean_difference": 0.265, "mean_absolute_difference_as_percent_of_the_mean_size": 26.5, "mean_absolute_difference_in_changes_between_members_as_percent_of_their_mean_size": 27.4}}}, {"quantity": "the saddle's energy from the gas, in eV", "methods_and_checks": [{"for": ["0, (*Si)₃SiF, bond to *Si (a back bond)", "1, (*Si)₂SiF₂, bond to *Si (a back bond)"], "about": "Plane-wave PAW DFT on slabs in VASP 6.6.1, with no zero-point terms. A learned potential proposed the structures, r²SCAN+rVV10 converged them, and any other method is a single point on those. Where 17 saddles from the same search were set against experiments, mostly for small molecules on silicon and metals, r²SCAN+rVV10's energy from the gas was off by 0.38 eV on average (70% of their mean size), and too low in 16. Against seven measured activation energies of eliminations from silanes, halodisilanes and germanes in the gas, r²SCAN+rVV10 with zero-point terms was off by 0.18 eV on average (8%), and missed our mark on the changes between like reactions (0.28 eV off, or about 100% of their mean size). On those molecules ωB97M-V (7%) and CCSD(T) (5%) met our marks. The highest step of one atom's removal didn't predict the measured activation energies of eight whole etches of Si and SiO₂, and missed our mark. Three of those, all by halogens or their atoms, had a stage for which no path to a stable product was found, and the other five were off by 0.8 eV on average (about 80%). These checks, and any counts of repeated searches, are from calculations in our DFT code, another code. The quickest 26 of 28 steps that were searched afresh in both codes had the same sort of outcome, though in one a search found only a part of the path. Their r²SCAN+rVV10 barriers and other energies differed by a mean 0.018 eV (under 2%), and by at most 0.05 eV but for two reaction energies (0.13 and 0.28 eV), whose searches probably found different products. The other 2 weren't compared. RPBE has no dispersion term, so can put a state that dispersion binds, as it does a large adsorbed molecule, far too high. The methods' agreement is therefore also counted without it. A value “on a cluster” is a hybrid's on the slab, corrected to the named method on a cluster that is cut from it, and so isn't independent of that hybrid's."}, {"for": ["2, (*Si)SiF₃, bond to *Si (a back bond)"], "about": "Plane-wave PAW DFT on slabs in VASP 6.6.1, with no zero-point terms. A learned potential proposed the structures, r²SCAN+rVV10 converged them, and any other method is a single point on those. Where 17 saddles from the same search were set against experiments, mostly for small molecules on silicon and metals, r²SCAN+rVV10's energy from the gas was off by 0.38 eV on average (70% of their mean size), and too low in 16. Against seven measured activation energies of eliminations from silanes, halodisilanes and germanes in the gas, r²SCAN+rVV10 with zero-point terms was off by 0.18 eV on average (8%), and missed our mark on the changes between like reactions (0.28 eV off, or about 100% of their mean size). On those molecules ωB97M-V (7%) and CCSD(T) (5%) met our marks. The highest step of one atom's removal didn't predict the measured activation energies of eight whole etches of Si and SiO₂, and missed our mark. Three of those, all by halogens or their atoms, had a stage for which no path to a stable product was found, and the other five were off by 0.8 eV on average (about 80%). These checks, and any counts of repeated searches, are from calculations in our DFT code, another code. The quickest 26 of 28 steps that were searched afresh in both codes had the same sort of outcome, though in one a search found only a part of the path. Their r²SCAN+rVV10 barriers and other energies differed by a mean 0.018 eV (under 2%), and by at most 0.05 eV but for two reaction energies (0.13 and 0.28 eV), whose searches probably found different products. The other 2 weren't compared. RPBE has no dispersion term, so can put a state that dispersion binds, as it does a large adsorbed molecule, far too high. The methods' agreement is therefore also counted without it."}], "members": [{"member": "0, (*Si)₃SiF, bond to *Si (a back bond)", "note": "Its own record lists a doubt.", "r²SCAN+rVV10": 1.13, "CCSD(T) on a cluster": 1.5, "HSE06-D3(BJ)": 1.34, "rev-vdW-DF2": 1.19, "RPBE": 1.8, "ωB97M-V on a cluster": 1.36}, {"member": "1, (*Si)₂SiF₂, bond to *Si (a back bond)", "note": "Only a later part of the step has a saddle. In the surface before the step F74 lies 1.7 Å under Si46, where it may not get directly from the gas."}, {"member": "2, (*Si)SiF₃, bond to *Si (a back bond)", "note": "Its own record lists a doubt. In the surface before the step F74 lies 2.4 Å under Si46, where it may not get directly from the gas. Earlier steps left its group in a pit, and the value includes the relief of any strain there.", "r²SCAN+rVV10": 0.14, "HSE06-D3(BJ)": 0.19, "rev-vdW-DF2": 0.13, "RPBE": 0.73}], "agreement": {"margin": 0.03, "all methods but CCSD(T) on a cluster and RPBE and ωB97M-V on a cluster": {"on_each_member's_sign": {"agree": 2, "disagree": 0}, "on_each_pair's_order": {"agree": 1, "disagree": 0}}, "all methods": {"on_each_member's_sign": {"agree": 2, "disagree": 0}, "on_each_pair's_order": {"agree": 1, "disagree": 0}}, "HSE06-D3(BJ) against r²SCAN+rVV10": {"on_each_member's_sign": {"agree": 2, "disagree": 0}, "on_each_pair's_order": {"agree": 1, "disagree": 0}, "mean_difference": 0.13, "mean_absolute_difference_as_percent_of_the_mean_size": 20.5, "mean_absolute_difference_in_changes_between_members_as_percent_of_their_mean_size": 16.2}, "rev-vdW-DF2 against r²SCAN+rVV10": {"on_each_member's_sign": {"agree": 2, "disagree": 0}, "on_each_pair's_order": {"agree": 1, "disagree": 0}, "mean_difference": 0.025, "mean_absolute_difference_as_percent_of_the_mean_size": 5.5, "mean_absolute_difference_in_changes_between_members_as_percent_of_their_mean_size": 7.1}, "RPBE against r²SCAN+rVV10": {"on_each_member's_sign": {"agree": 2, "disagree": 0}, "on_each_pair's_order": {"agree": 1, "disagree": 0}, "mean_difference": 0.63, "mean_absolute_difference_as_percent_of_the_mean_size": 99.2, "mean_absolute_difference_in_changes_between_members_as_percent_of_their_mean_size": 8.1}}}, {"quantity": "the adsorption energy, in eV", "methods_and_checks": [{"for": ["0, (*Si)₃SiF, bond to *Si (a back bond)", "1, (*Si)₂SiF₂, bond to *Si (a back bond)"], "about": "Plane-wave PAW DFT on slabs in VASP 6.6.1, with no zero-point terms. A learned potential proposed the structures, r²SCAN+rVV10 converged them, and any other method is a single point on those. Where 17 saddles from the same search were set against experiments, mostly for small molecules on silicon and metals, r²SCAN+rVV10's energy from the gas was off by 0.38 eV on average (70% of their mean size), and too low in 16. Against seven measured activation energies of eliminations from silanes, halodisilanes and germanes in the gas, r²SCAN+rVV10 with zero-point terms was off by 0.18 eV on average (8%), and missed our mark on the changes between like reactions (0.28 eV off, or about 100% of their mean size). On those molecules ωB97M-V (7%) and CCSD(T) (5%) met our marks. The highest step of one atom's removal didn't predict the measured activation energies of eight whole etches of Si and SiO₂, and missed our mark. Three of those, all by halogens or their atoms, had a stage for which no path to a stable product was found, and the other five were off by 0.8 eV on average (about 80%). These checks, and any counts of repeated searches, are from calculations in our DFT code, another code. The quickest 26 of 28 steps that were searched afresh in both codes had the same sort of outcome, though in one a search found only a part of the path. Their r²SCAN+rVV10 barriers and other energies differed by a mean 0.018 eV (under 2%), and by at most 0.05 eV but for two reaction energies (0.13 and 0.28 eV), whose searches probably found different products. The other 2 weren't compared. RPBE has no dispersion term, so can put a state that dispersion binds, as it does a large adsorbed molecule, far too high. The methods' agreement is therefore also counted without it. A value “on a cluster” is a hybrid's on the slab, corrected to the named method on a cluster that is cut from it, and so isn't independent of that hybrid's."}, {"for": ["2, (*Si)SiF₃, bond to *Si (a back bond)"], "about": "Plane-wave PAW DFT on slabs in VASP 6.6.1, with no zero-point terms. A learned potential proposed the structures, r²SCAN+rVV10 converged them, and any other method is a single point on those. Where 17 saddles from the same search were set against experiments, mostly for small molecules on silicon and metals, r²SCAN+rVV10's energy from the gas was off by 0.38 eV on average (70% of their mean size), and too low in 16. Against seven measured activation energies of eliminations from silanes, halodisilanes and germanes in the gas, r²SCAN+rVV10 with zero-point terms was off by 0.18 eV on average (8%), and missed our mark on the changes between like reactions (0.28 eV off, or about 100% of their mean size). On those molecules ωB97M-V (7%) and CCSD(T) (5%) met our marks. The highest step of one atom's removal didn't predict the measured activation energies of eight whole etches of Si and SiO₂, and missed our mark. Three of those, all by halogens or their atoms, had a stage for which no path to a stable product was found, and the other five were off by 0.8 eV on average (about 80%). These checks, and any counts of repeated searches, are from calculations in our DFT code, another code. The quickest 26 of 28 steps that were searched afresh in both codes had the same sort of outcome, though in one a search found only a part of the path. Their r²SCAN+rVV10 barriers and other energies differed by a mean 0.018 eV (under 2%), and by at most 0.05 eV but for two reaction energies (0.13 and 0.28 eV), whose searches probably found different products. The other 2 weren't compared. RPBE has no dispersion term, so can put a state that dispersion binds, as it does a large adsorbed molecule, far too high. The methods' agreement is therefore also counted without it."}], "members": [{"member": "0, (*Si)₃SiF, bond to *Si (a back bond)", "note": "Its own record lists a doubt.", "r²SCAN+rVV10": -0.29, "CCSD(T) on a cluster": -0.19, "HSE06-D3(BJ)": -0.18, "rev-vdW-DF2": -0.22, "RPBE": 0.26, "ωB97M-V on a cluster": -0.23}, {"member": "1, (*Si)₂SiF₂, bond to *Si (a back bond)", "note": "Its own record lists a doubt. Its path starts with one bond already parted, for which no saddle was located. In the surface before the step F74 lies 1.7 Å under Si46, where it may not get directly from the gas.", "r²SCAN+rVV10": -0.39, "HSE06-D3(BJ)": -0.28, "rev-vdW-DF2": -0.31, "RPBE": 0.09, "ωB97M-V on a cluster": -0.33}, {"member": "2, (*Si)SiF₃, bond to *Si (a back bond)", "note": "Its own record lists a doubt. In the surface before the step F74 lies 2.4 Å under Si46, where it may not get directly from the gas. Earlier steps left its group in a pit, and the value includes the relief of any strain there.", "r²SCAN+rVV10": -0.45, "HSE06-D3(BJ)": -0.31, "rev-vdW-DF2": -0.37, "RPBE": 0.15}], "agreement": {"margin": 0.03, "all methods but CCSD(T) on a cluster and RPBE and ωB97M-V on a cluster": {"on_each_member's_sign": {"agree": 3, "disagree": 0}, "on_each_pair's_order": {"agree": 2, "disagree": 0, "too_close_to_tell": 1}}, "all methods": {"on_each_member's_sign": {"agree": 0, "disagree": 3}, "on_each_pair's_order": {"agree": 2, "disagree": 1}}, "HSE06-D3(BJ) against r²SCAN+rVV10": {"on_each_member's_sign": {"agree": 3, "disagree": 0}, "on_each_pair's_order": {"agree": 2, "disagree": 0, "too_close_to_tell": 1}, "mean_difference": 0.12, "mean_absolute_difference_as_percent_of_the_mean_size": 31.9, "mean_absolute_difference_in_changes_between_members_as_percent_of_their_mean_size": 18.8}, "rev-vdW-DF2 against r²SCAN+rVV10": {"on_each_member's_sign": {"agree": 3, "disagree": 0}, "on_each_pair's_order": {"agree": 3, "disagree": 0}, "mean_difference": 0.0767, "mean_absolute_difference_as_percent_of_the_mean_size": 20.4, "mean_absolute_difference_in_changes_between_members_as_percent_of_their_mean_size": 6.3}, "RPBE against r²SCAN+rVV10": {"on_each_member's_sign": {"agree": 0, "disagree": 3}, "on_each_pair's_order": {"agree": 2, "disagree": 1}, "mean_difference": 0.543, "mean_absolute_difference_as_percent_of_the_mean_size": 144.2, "mean_absolute_difference_in_changes_between_members_as_percent_of_their_mean_size": 75.0}, "ωB97M-V on a cluster against r²SCAN+rVV10": {"on_each_member's_sign": {"agree": 2, "disagree": 0}, "on_each_pair's_order": {"agree": 1, "disagree": 0}, "mean_difference": 0.06, "mean_absolute_difference_as_percent_of_the_mean_size": 17.6, "mean_absolute_difference_in_changes_between_members_as_percent_of_their_mean_size": 0.0}}}, {"quantity": "the reaction energy, in eV", "methods_and_checks": [{"for": ["0, (*Si)₃SiF, bond to *Si (a back bond)", "1, (*Si)₂SiF₂, bond to *Si (a back bond)"], "about": "Plane-wave PAW DFT on slabs in VASP 6.6.1, with no zero-point terms. A learned potential proposed the structures, r²SCAN+rVV10 converged them, and any other method is a single point on those. Where 17 saddles from the same search were set against experiments, mostly for small molecules on silicon and metals, r²SCAN+rVV10's energy from the gas was off by 0.38 eV on average (70% of their mean size), and too low in 16. Against seven measured activation energies of eliminations from silanes, halodisilanes and germanes in the gas, r²SCAN+rVV10 with zero-point terms was off by 0.18 eV on average (8%), and missed our mark on the changes between like reactions (0.28 eV off, or about 100% of their mean size). On those molecules ωB97M-V (7%) and CCSD(T) (5%) met our marks. The highest step of one atom's removal didn't predict the measured activation energies of eight whole etches of Si and SiO₂, and missed our mark. Three of those, all by halogens or their atoms, had a stage for which no path to a stable product was found, and the other five were off by 0.8 eV on average (about 80%). These checks, and any counts of repeated searches, are from calculations in our DFT code, another code. The quickest 26 of 28 steps that were searched afresh in both codes had the same sort of outcome, though in one a search found only a part of the path. Their r²SCAN+rVV10 barriers and other energies differed by a mean 0.018 eV (under 2%), and by at most 0.05 eV but for two reaction energies (0.13 and 0.28 eV), whose searches probably found different products. The other 2 weren't compared. RPBE has no dispersion term, so can put a state that dispersion binds, as it does a large adsorbed molecule, far too high. The methods' agreement is therefore also counted without it. A value “on a cluster” is a hybrid's on the slab, corrected to the named method on a cluster that is cut from it, and so isn't independent of that hybrid's."}, {"for": ["2, (*Si)SiF₃, bond to *Si (a back bond)"], "about": "Plane-wave PAW DFT on slabs in VASP 6.6.1, with no zero-point terms. A learned potential proposed the structures, r²SCAN+rVV10 converged them, and any other method is a single point on those. Where 17 saddles from the same search were set against experiments, mostly for small molecules on silicon and metals, r²SCAN+rVV10's energy from the gas was off by 0.38 eV on average (70% of their mean size), and too low in 16. Against seven measured activation energies of eliminations from silanes, halodisilanes and germanes in the gas, r²SCAN+rVV10 with zero-point terms was off by 0.18 eV on average (8%), and missed our mark on the changes between like reactions (0.28 eV off, or about 100% of their mean size). On those molecules ωB97M-V (7%) and CCSD(T) (5%) met our marks. The highest step of one atom's removal didn't predict the measured activation energies of eight whole etches of Si and SiO₂, and missed our mark. Three of those, all by halogens or their atoms, had a stage for which no path to a stable product was found, and the other five were off by 0.8 eV on average (about 80%). These checks, and any counts of repeated searches, are from calculations in our DFT code, another code. The quickest 26 of 28 steps that were searched afresh in both codes had the same sort of outcome, though in one a search found only a part of the path. Their r²SCAN+rVV10 barriers and other energies differed by a mean 0.018 eV (under 2%), and by at most 0.05 eV but for two reaction energies (0.13 and 0.28 eV), whose searches probably found different products. The other 2 weren't compared. RPBE has no dispersion term, so can put a state that dispersion binds, as it does a large adsorbed molecule, far too high. The methods' agreement is therefore also counted without it."}], "members": [{"member": "0, (*Si)₃SiF, bond to *Si (a back bond)", "note": "Its own record lists a doubt.", "r²SCAN+rVV10": -0.36, "CCSD(T) on a cluster": -0.24, "HSE06-D3(BJ)": -0.16, "rev-vdW-DF2": -0.23, "RPBE": 0.37, "ωB97M-V on a cluster": -0.35}, {"member": "1, (*Si)₂SiF₂, bond to *Si (a back bond)", "note": "Its own record lists a doubt. In the surface before the step F74 lies 1.7 Å under Si46, where it may not get directly from the gas. It's to the lowest product found. The path's own is -0.95 eV in r²SCAN+rVV10.", "r²SCAN+rVV10": -1.04, "HSE06-D3(BJ)": -0.82, "rev-vdW-DF2": -0.84, "RPBE": -0.41}, {"member": "2, (*Si)SiF₃, bond to *Si (a back bond)", "note": "Its own record lists a doubt. In the surface before the step F74 lies 2.4 Å under Si46, where it may not get directly from the gas. Earlier steps left its group in a pit, and the value includes the relief of any strain there.", "r²SCAN+rVV10": -1.53, "HSE06-D3(BJ)": -1.52, "rev-vdW-DF2": -1.46, "RPBE": -2.05}], "agreement": {"margin": 0.03, "all methods but CCSD(T) on a cluster and RPBE and ωB97M-V on a cluster": {"on_each_member's_sign": {"agree": 3, "disagree": 0}, "on_each_pair's_order": {"agree": 3, "disagree": 0}}, "all methods": {"on_each_member's_sign": {"agree": 2, "disagree": 1}, "on_each_pair's_order": {"agree": 3, "disagree": 0}}, "HSE06-D3(BJ) against r²SCAN+rVV10": {"on_each_member's_sign": {"agree": 3, "disagree": 0}, "on_each_pair's_order": {"agree": 3, "disagree": 0}, "mean_difference": 0.143, "mean_absolute_difference_as_percent_of_the_mean_size": 14.7, "mean_absolute_difference_in_changes_between_members_as_percent_of_their_mean_size": 17.9}, "rev-vdW-DF2 against r²SCAN+rVV10": {"on_each_member's_sign": {"agree": 3, "disagree": 0}, "on_each_pair's_order": {"agree": 3, "disagree": 0}, "mean_difference": 0.133, "mean_absolute_difference_as_percent_of_the_mean_size": 13.7, "mean_absolute_difference_in_changes_between_members_as_percent_of_their_mean_size": 11.1}, "RPBE against r²SCAN+rVV10": {"on_each_member's_sign": {"agree": 2, "disagree": 1}, "on_each_pair's_order": {"agree": 3, "disagree": 0}, "mean_difference": 0.28, "mean_absolute_difference_as_percent_of_the_mean_size": 64.2, "mean_absolute_difference_in_changes_between_members_as_percent_of_their_mean_size": 106.8}}}]}